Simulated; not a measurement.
{"formula": "Ni3Co2Sb(PO4)6", "space_group": "P1", "property": "relaxed structure and formation energy", "method": {"name": "r²SCAN+U (U = 2.4 eV on Ni and 2.3 eV on Co)", "program": "dft", "known_error": "On oxides and halides with a U in our tests, it missed measured formation enthalpies by 0.03 eV per atom and volumes by 1% on average. Its competing phases and elements may have used any of our builds. Put on one zero, their energies agreed within 0.13 meV per atom in nine of ten, but about one magnetic run in fifty ended in another state."}, "notes": ["DFT took every step of the relaxation. No distortion of lower symmetry was looked for, except any that an order of spins or orbitals brings, so the crystal may be unstable against one.", "The values with spin–orbit coupling rest on a further run, with no atom moved and the spins started along c. All the others leave it out.", "The hull is built from a list of measured and predicted phases of these elements, in the same method. Most of those were relaxed by a learned potential and then loosely by DFT, which in a few left the potential's cell as it was.", "The energies of the metals with a U, and of O₂, F₂ and Cl₂, each have a shift that is fitted to measured formation enthalpies.", "A label such as Ni1 counts that element's sites, in the structure's order.", "The formation energy is relative to Ni's fitted energy, Co's fitted energy, rhombohedral Sb, black P (measured enthalpies usually start from red P or else from white P, which lies higher) and O₂'s fitted energy.", "r²SCAN+U can choose the wrong magnetic order, or give one to a crystal that really has none.", "With a U, an order of the d orbitals can distort a crystal far more than it really does."], "caution": "Some of these results are doubtful; see the notes after them.", "structure": {"cell": {"a": 8.395, "b": 8.463, "c": 8.467, "alpha": 60.43, "beta": 60.68, "gamma": 60.79}, "sites": [["Ni", "1a", 0, 0, 0], ["Ni", "1a", 0.2198, 0.2274, 0.2099], ["Ni", "1a", 0.4996, 0.5034, 0.5009], ["Co", "1a", 0.3561, 0.3622, 0.3597], ["Co", "1a", 0.8672, 0.8632, 0.8597], ["Sb", "1a", 0.716, 0.7246, 0.71], ["P", "1a", 0.1152, 0.406, 0.8079], ["P", "1a", 0.3124, 0.9097, 0.6015], ["P", "1a", 0.398, 0.818, 0.1099], ["P", "1a", 0.6064, 0.3126, 0.9049], ["P", "1a", 0.8091, 0.1195, 0.3907], ["P", "1a", 0.9044, 0.608, 0.3135], ["O", "1a", 0.05, 0.2466, 0.8595], ["O", "1a", 0.1101, 0.466, 0.2854], ["O", "1a", 0.1249, 0.899, 0.7745], ["O", "1a", 0.1844, 0.3881, 0.9542], ["O", "1a", 0.2419, 0.8355, 0.055], ["O", "1a", 0.2615, 0.4381, 0.6039], ["O", "1a", 0.2852, 0.1132, 0.4562], ["O", "1a", 0.3613, 0.9807, 0.1605], ["O", "1a", 0.3772, 0.7595, 0.5178], ["O", "1a", 0.4322, 0.6155, 0.2614], ["O", "1a", 0.4634, 0.2927, 0.1071], ["O", "1a", 0.4704, 0.8793, 0.6712], ["O", "1a", 0.5122, 0.3577, 0.765], ["O", "1a", 0.6009, 0.8073, 0.9374], ["O", "1a", 0.605, 0.2678, 0.4275], ["O", "1a", 0.6746, 0.4795, 0.8485], ["O", "1a", 0.7619, 0.5055, 0.3903], ["O", "1a", 0.7791, 0.129, 0.8912], ["O", "1a", 0.8073, 0.9486, 0.5935], ["O", "1a", 0.8343, 0.0532, 0.2424], ["O", "1a", 0.8708, 0.6823, 0.4671], ["O", "1a", 0.8863, 0.7756, 0.1273], ["O", "1a", 0.9407, 0.6055, 0.8017], ["O", "1a", 0.9679, 0.1858, 0.344]], "relaxed_in": "r²SCAN+U (U = 2.4 eV on Ni and 2.3 eV on Co)", "before_relaxation": {"source": "a calculated one from the Materials Project", "space_group": "R3", "cell": {"a": 8.665, "c": 20.507}, "sites": [["Ni", "3a", 0, 0, 0], ["Ni", "3a", 0, 0, 0.2117], ["Ni", "3a", 0, 0, 0.4962], ["Co", "3a", 0, 0, 0.3545], ["Co", "3a", 0, 0, 0.8645], ["Sb", "3a", 0, 0, 0.713], ["P", "9b", 0.0063, 0.2973, 0.1041], ["P", "9b", 0.038, 0.6699, 0.2698], ["O", "9b", 0.0052, 0.2063, 0.1664], ["O", "9b", 0.006, 0.8037, 0.6679], ["O", "9b", 0.0114, 0.1766, 0.7804], ["O", "9b", 0.0135, 0.8334, 0.2834], ["O", "9b", 0.1332, 0.462, 0.7085], ["O", "9b", 0.1401, 0.6764, 0.2105], ["O", "9b", 0.1651, 0.6795, 0.5956], ["O", "9b", 0.1663, 0.4902, 0.0932]]}}, "values": {"formation_energy_eV_per_atom": -1.902, "energy_above_hull_meV_per_atom": 110, "band_gap_eV": 0.0, "states_at_fermi_level_per_eV_per_atom": 0.12, "unenhanced_sommerfeld_coefficient_mJ_per_K2_per_mol_of_atoms": 0.28, "density_g_per_cm3": 3.79, "volume_Å3_per_atom": 11.98, "magnetic_order": "ferrimagnetic", "kind_of_order_is_decided_in_this_method": false, "net_moment_μB_per_formula_unit": 1.0, "formation_energy_with_spin_orbit_eV_per_atom": -1.9, "band_gap_with_spin_orbit_eV": 0.0, "states_at_fermi_level_with_spin_orbit_per_eV_per_atom": 0.12, "dimensions_of_bonding": 3, "is_polar": true, "nearest_neighbours_Å": {"P–O": 1.49, "Sb–O": 1.92, "Ni–O": 1.93, "Co–O": 2.05}, "neighbours": {"Ni1 and Ni2": "6 O at 1.95 to 2.10 Å [NiO₆ octahedron, angles 78 to 100°]", "Ni3": "6 O at 1.93 to 2.03 Å [NiO₆ octahedron, angles 78 to 100°]", "Co1 and Co2": "6 O at 2.05 to 2.24 Å", "Sb": "6 O (3 at 1.92, 1 at 1.99 and 2 at 2.00 Å) [SbO₆ octahedron, angles 78 to 101°]", "P1, P2, P3, P4, P5 and P6": "4 O at 1.49 to 1.61 Å", "O1, O4, O5, O8, O9, O13, O17, O20 and O24": "1 P at 1.49 to 1.53 Å and 1 Ni at 1.93 to 1.99 Å (P–O–Ni 144 to 160°)", "O2, O3, O6, O7, O10, O11, O15, O18 and O22": "1 P at 1.52 to 1.54 Å, 1 Ni at 1.99 to 2.10 Å and 1 Co at 2.05 to 2.18 Å", "O12, O16 and O21": "1 P at 1.55 to 1.57 Å and 1 Sb at 1.92 Å (P–O–Sb 148 to 159°)", "O14, O19 and O23": "1 P at 1.60 to 1.61 Å, 1 Sb at 1.99 to 2.00 Å and 1 Co at 2.20 to 2.24 Å"}, "shortest_distances_of_other_pairs_Å": {"Ni–Co": 2.81, "Co–Sb": 3.02}, "lowest_mixture_of_other_formulas": [{"formula": "Ni2P2O7", "space_group": "P2_1/c", "share_of_atoms": 0.458, "formation_energy_eV_per_atom": -2.1, "structure_is_from": "the Materials Project"}, {"formula": "Co2P2O7", "space_group": "P2_1/c", "share_of_atoms": 0.306, "formation_energy_eV_per_atom": -2.133, "structure_is_from": "the Materials Project"}, {"formula": "SbO(PO4)", "space_group": "C2/c", "share_of_atoms": 0.194, "formation_energy_eV_per_atom": -2.045, "structure_is_from": "the Materials Project"}, {"formula": "O2", "share_of_atoms": 0.042}], "energy_above_that_mixture_meV_per_atom": 110}, "notes_on_the_results": {"notes": ["The states at the Fermi level are averaged over about 0.1 eV. Its bands overlap so little that this average may be what gives it most of them, so they and the Sommerfeld coefficient are only rough.", "The crystal's relaxation began in space group R3 with 36 atoms in the primitive cell, and didn't keep that symmetry.", "Through its 6 O, each Ni shares a face with 1 Co, and corners with 6 P. Through its 6 O, Co1 shares faces with 2 Ni, and corners with 6 P. Through its 6 O, Co2 shares faces with 1 Ni and 1 Sb, and corners with 6 P. Through its 6 O, Sb shares a face with 1 Co, and corners with 6 P. Through its 4 O, each P shares corners with 3 Ni, 2 Co and 1 Sb.", "Started from a learned potential's guess instead, DFT ends with 7 of the 36 atoms over 0.15 Å from the places that are given, by up to 0.23 Å for O. That is 6 meV lower for all 36 atoms together.", "No other structure of this formula was found to lie lower.", "The magnetic order is undecided, since the lowest states are too close to rank with confidence.", "Occupations of the d shells' natural orbitals, out of 1 for each spin, with U = 2.3 eV on Co and 2.4 eV on Ni: Ni1, majority 1.00 × 2, 0.99, 0.98, 0.90 and minority 1.00 × 3, 0.15, 0.13; Ni2, majority 1.00 × 3, 0.99 × 2 and minority 0.99, 0.96, 0.91, 0.14 × 2; Ni3, majority 1.00 × 2, 0.99, 0.91, 0.89 and minority 1.00 × 3, 0.17, 0.16; Co1, majority 1.00 × 3, 0.98 × 2 and minority 1.00, 0.99, 0.10, 0.09, 0.03. Other sites are left out.", "The electrons with a U may settle in several states, and this is the lowest that a search found in this cell. The orbitals with a U have less symmetry than the starting structure, and the atoms were free to follow.", "Any gap is under 0.05 eV, as the valence and conduction bands touch or nearly do. They are at most 0.01 eV apart.", "With spin–orbit coupling any gap is at most 0.01 eV.", "The crystal comes out as a metal with its U, which suits insulators: a U favours moments, and an order of charges or orbitals that would open a gap can be missed."]}, "run_times": {"relaxation_and_ground_state": ["The learned potential PET-OMat, first guess at the structure, which DFT may not use (36 atoms): 11 s on 4 vCPUs (AMD EPYC).", "r²SCAN+U single point, 7 runs (36 atoms, spin-polarised): from 50 s to 12 min (both of those: 3×3×3 k-mesh) on 16 vCPUs (Intel Xeon), summing to 40 min.", "r²SCAN+U search for the lowest filling of the orbitals, 6 runs (36 atoms, spin-polarised, light settings): from 2.1 min (8 k-points) to 44 min (9 k-points) on 4 vCPUs, summing to 1.9 h.", "r²SCAN+U single point, 119 runs: from 31 s (36 atoms, 4×4×4 k-mesh, light settings) to 61 min (72 atoms, 108 k-points, spin-polarised) on 16 vCPUs, summing to 8.6 h.", "r²SCAN+U single point, with its SCF unconverged (36 atoms, 3×3×3 k-mesh, spin-polarised): 8.9 min on 16 vCPUs (Intel Xeon).", "r²SCAN+U relaxation, 31 runs (spin-polarised): from 1.8 min (36 atoms, 3×3×3 k-mesh, 6 steps) to 42 min (72 atoms, 60 k-points, 21 steps) on 16 vCPUs, summing to 7.6 h.", "r²SCAN+U relaxation, with its SCF unconverged, 2 runs (72 atoms, 60 k-points, spin-polarised): 87 min to 2.8 h each on 16 vCPUs (Intel Xeon).", "r²SCAN+U relaxation, out of memory (72 atoms, 60 k-points, spin-polarised): 10 s on 32 vCPUs (AMD EPYC).", "r²SCAN+U single point with band energies, 4 runs (36 atoms, 210 k-points, spin-polarised): from 3.1 min (bands at 15 k-points) to 12 min (bands at 263 k-points) on 16 vCPUs (Intel Xeon), summing to 24 min.", "r²SCAN+U single point with density of states (36 atoms, 60 k-points, 480-point k-mesh for the density of states, spin-polarised): 11 min on 16 vCPUs (Intel Xeon).", "r²SCAN+U+SOC single point with density of states (36 atoms, 60 k-points, 480-point k-mesh for the density of states): 98 min on 16 vCPUs (Intel Xeon).", "r²SCAN+U+SOC single point with band energies (36 atoms, 60 k-points, bands at 20 k-points): 8.1 min on 16 vCPUs (Intel Xeon).", "Together these used 385 vCPU-hours."]}}